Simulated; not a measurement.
{"formula": "LaAcCu2Ge2", "space_group": "P-3m1", "property": "band gap", "method": {"name": "HSE06, without phonons or spin–orbit coupling", "program": "dft", "known_error": "In our tests HSE06 closed several narrow gaps, of up to 0.3 eV, and an optical one of 0.75 eV. A zero can also be false where the real crystal has a lower symmetry."}, "values": {"band_gap_eV": 0.0, "band_gap_with_spin_orbit_eV": null}, "structure": {"cell": {"a": 4.342, "c": 8.445}, "sites": [["La", "1a", 0, 0, 0], ["Ac", "1b", 0, 0, 0.5], ["Cu", "2d", "1/3", "2/3", 0.2394], ["Ge", "2d", "1/3", "2/3", 0.7597]], "relaxed_in": "r²SCAN", "starting_structure": "a calculated one from the Alexandria database"}, "ground_state": {"method": "r²SCAN", "program": "dft", "energy_above_hull_meV_per_atom": 1, "band_gap_eV": 0.0, "band_gap_with_spin_orbit_eV": 0.0, "magnetic_order": "none"}, "notes_on_the_results": {"notes": ["HSE06 with spin–orbit coupling wasn't run, since so plain a metal would have no gap with it either."]}, "run_times": {"this_property": ["HSE06 single point with band energies (6 atoms, 144 k-points, bands at 1 k-point): 49 s on 16 vCPUs (Intel Xeon)."]}}